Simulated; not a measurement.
{"material": "amorphous SiO₂/largely crystalline HfO₂ with an oxide layer of 75% Sr and 25% Ti", "family": "dipole layers between amorphous silica and largely crystalline hafnia", "design": {"dopant": "Ti", "codopant": "Sr", "share": 75}, "added_cations_1e14_per_cm2": {"Sr": 5.44, "Ti": 1.81}, "method": "Learned potentials made this structure. NEP89 quenched the two films, and PET-MAD relaxed them, and then, with every mass set to 25 u, melted the middle of the stack at 5000 K, held it at 3200 K for 4.5 ps, cooled it to 1400 K in 9 ps and then to 100 K, and relaxed it. r²SCAN at 500 eV (PAW, Γ point, dipole correction) then relaxed it for up to 12 steps, towards 0.12 eV/Å. Atoms tagged 0 stayed where the potentials put them, and those tagged 2 moved as one body. The undoped stacks' and crystalline oxides' values were calculated beforehand in the DFT code, with the same PAW files. A threshold shift is the vacuum step of a blank, which is the same stack with a layer of HfO₂, less this stack's.", "check_against_measurements": "This method missed its check: for six elements, differences between mean shifts were 0.32 V off, where 0.25 was allowed and predicting no change gives 0.44. That supports a large change's direction, and not its size. The other quantities are unchecked. Measured with Sr alone, in other stacks: the most negative of five caps of unknown dose (Kirsch et al., Applied Physics Letters, 2008), whose shifts were 0.25 to 0.6 V in size (Sivasubramani et al., VLSI Symposium 2007). Measured with Ti alone, in other stacks: about +0.25 V for 1 nm of its oxide (Maeng et al., Applied Physics Letters 96, 082905, 2010).", "limits": "There is no silicon channel, gate metal or fixed charge, and the layer was put at the interface by hand. The potentials have no explicit long-range electrostatics. PET-MAD's energies favour large dipoles more than r²SCAN's do, so it probably exaggerates differences between layers. The slab's free faces can set its gap. The melt's height is fixed by an assumed volume for each oxide, which the added thickness mostly repeats.", "note": "This is one small glass. Its step scatters from glass to glass by 0.6 to 1.2 V, depending on the layer, so only the mean of many is a prediction. A state's shares are as the DFT code divides it among the atoms, and another division would give other shares.", "zero_of_the_shifts": "The blank only adds HfO₂ to HfO₂, which should shift nothing, yet its vacuum step lies 0.26 ± 0.05 V from that of the stack with no layer, for an unknown cause. So the zero of these shifts is unsure by about that much, and those from the blank were mostly more negative than the measured ones.", "threshold_shift_of_all_cells_V": {"mean": -0.927, "standard_error": 0.08, "cells": 128, "mean_from_the_stack_with_no_layer": -0.662}, "r2SCAN": {"vacuum_step_hafnia_less_silica_eV": 0.732, "slab_gap_eV": 2.451, "highest_filled_state_shares": {"O": 0.95, "Si": 0.0, "Hf": 0.04, "Sr": 0.0, "Ti": 0.0}, "lowest_empty_state_shares": {"O": 0.21, "Si": 0.02, "Hf": 0.01, "Sr": 0.01, "Ti": 0.76}, "threshold_shift_V": -2.027, "largest_force_left_eV_per_angstrom": 0.087, "dopants": {"Sr": {"effective_coordination_number": 4.55, "oxygen_bond_angstrom": 2.486, "share_of_its_oxygens_on_Si": 0.6, "share_of_its_oxygens_on_Hf": 0.36}, "Ti": {"effective_coordination_number": 3.95, "oxygen_bond_angstrom": 1.836, "share_of_its_oxygens_on_Si": 0.38, "share_of_its_oxygens_on_Hf": 0.5}}, "Si_O_Si_bridges": 42, "oxygens_on_one_Si": 12, "O_O_bonds": 0}, "structure_from_the_learned_potentials": {"cell_angstrom": [10.5, 10.5, 29.0], "elements": "O O Si O O O O Si O O O Si O O O Si O Si Si O O O O O O O Si O Si Si O O O Si O O Si O Si O Si O O O O Si O O Si O Si O O O O Si O O Si O O Si Si O O Si Si O Si Si O O O O Hf O O O O O O O O O Hf Hf O Hf Hf O O Hf O Hf O O O Hf O Hf Hf O O O O O O Hf Hf O O O Hf Hf O O Hf O Hf O O Hf O O O Hf O O O O Hf Hf O Hf O O O Hf O O O O Hf Hf O Sr Sr Sr Sr O Sr O O O O O O Sr O Ti O Ti", "tags": "100010011000011001001011001001101010111110011001111100111000010011110011221211122212221211122112112121212221221112121211222212211112221121112121111111111111111111", "positions_angstrom": [[2.862, 2.34, 10.28], [10.329, 9.98, 5.431], [3.38, 1.358, 6.134], [6.757, 5.049, 8.328], [0.548, 9.427, 10.09], [6.169, 8.656, 5.63], [4.841, 9.188, 7.813], [2.017, 9.458, 10.785], [5.362, 7.099, 12.027], [3.032, 5.545, 5.206], [8.821, 7.913, 5.507], [7.364, 7.682, 6.174], [7.902, 3.769, 6.359], [9.532, 7.07, 9.658], [3.283, 5.53, 12.171], [0.332, 0.782, 6.249], [10.494, 8.426, 7.539], [3.93, 2.197, 9.172], [10.331, 9.633, 8.628], [9.469, 2.91, 8.355], [9.159, 4.663, 10.4], [4.723, 3.605, 8.955], [4.982, 6.475, 9.497], [5.059, 0.983, 9.557], [10.488, 4.592, 6.651], [1.016, 7.548, 5.24], [10.123, 3.577, 9.672], [3.54, 8.05, 5.868], [9.413, 3.357, 6.794], [5.634, 7.582, 10.524], [2.097, 5.288, 17.678], [0.295, 0.471, 7.852], [8.267, 0.75, 11.365], [10.304, 8.426, 5.909], [5.148, 9.09, 10.401], [1.853, 0.997, 5.813], [1.266, 0.37, 13.412], [7.235, 7.73, 10.36], [1.995, 6.602, 12.199], [2.043, 0.031, 11.995], [8.913, 5.203, 16.815], [9.912, 2.078, 5.927], [6.963, 6.157, 5.87], [5.691, 4.647, 11.096], [0.9, 4.445, 9.108], [3.625, 4.202, 5.972], [1.872, 6.428, 7.371], [2.364, 8.0, 11.443], [8.277, 7.974, 9.149], [2.932, 9.86, 9.522], [5.536, 4.919, 9.434], [8.435, 2.963, 12.671], [3.558, 1.579, 7.741], [3.666, 2.724, 5.282], [5.453, 5.172, 13.789], [4.515, 9.964, 9.21], [4.511, 2.416, 13.236], [4.324, 0.111, 5.667], [2.386, 6.914, 5.887], [5.187, 4.408, 6.339], [7.48, 7.823, 7.773], [9.714, 6.081, 10.979], [4.714, 9.126, 6.212], [2.556, 3.998, 7.195], [0.91, 9.452, 14.106], [9.292, 1.825, 11.96], [4.952, 5.556, 12.355], [9.946, 5.716, 17.94], [6.7, 4.818, 6.716], [1.29, 4.928, 7.607], [10.398, 2.477, 10.846], [8.779, 9.523, 9.113], [6.39, 5.745, 23.73], [1.14, 8.499, 21.969], [4.247, 1.953, 15.098], [1.132, 5.771, 21.778], [3.092, 3.335, 16.004], [4.36, 2.106, 18.493], [7.646, 4.708, 17.802], [4.644, 8.501, 21.958], [4.642, 0.526, 21.773], [6.39, 0.495, 23.725], [8.287, 6.42, 15.886], [2.888, 5.746, 23.724], [9.893, 9.619, 22.267], [8.138, 1.782, 23.362], [2.921, 4.705, 20.038], [8.139, 7.031, 23.36], [0.978, 0.755, 19.628], [2.875, 10.366, 20.058], [10.282, 8.097, 16.286], [4.64, 1.784, 23.356], [4.639, 3.249, 21.967], [4.762, 0.583, 19.685], [4.647, 7.35, 18.247], [9.89, 8.184, 23.794], [1.045, 7.542, 19.29], [8.239, 0.788, 19.54], [6.388, 8.186, 23.782], [4.776, 5.782, 19.577], [4.64, 7.036, 23.351], [5.106, 9.959, 18.07], [6.388, 2.936, 23.791], [6.476, 1.78, 19.778], [1.136, 3.246, 21.967], [9.887, 5.742, 23.73], [8.146, 8.496, 21.969], [10.135, 8.581, 18.4], [9.885, 4.366, 22.26], [9.886, 2.934, 23.787], [6.392, 4.452, 20.065], [9.864, 4.736, 20.207], [8.12, 5.624, 19.653], [2.886, 4.367, 22.26], [9.822, 9.745, 20.09], [2.893, 8.185, 23.781], [4.458, 8.999, 16.525], [9.893, 0.493, 23.739], [2.958, 3.511, 17.991], [6.388, 6.917, 20.031], [2.887, 2.935, 23.787], [2.893, 9.618, 22.256], [8.145, 0.52, 21.782], [4.641, 5.771, 21.774], [8.183, 9.477, 17.604], [1.138, 1.782, 23.359], [2.894, 0.494, 23.724], [1.456, 2.344, 18.466], [4.325, 10.472, 15.31], [6.496, 9.755, 20.12], [6.367, 2.984, 18.041], [6.39, 4.367, 22.261], [8.136, 3.242, 21.967], [1.137, 7.033, 23.358], [6.234, 8.136, 16.361], [5.819, 2.591, 16.139], [8.137, 5.77, 21.778], [1.041, 5.626, 19.37], [4.849, 4.584, 17.956], [8.426, 7.474, 18.923], [1.135, 0.524, 21.778], [0.522, 10.333, 17.9], [6.396, 9.618, 22.256], [6.533, 8.361, 18.663], [2.787, 7.958, 15.95], [6.244, 2.086, 11.708], [8.018, 4.957, 13.884], [4.097, 5.662, 15.938], [8.897, 9.109, 12.287], [8.994, 6.61, 12.281], [2.328, 3.068, 12.335], [2.026, 1.458, 14.268], [10.3, 0.976, 12.972], [1.539, 6.751, 13.747], [8.078, 1.875, 17.831], [0.821, 5.871, 11.351], [9.816, 1.818, 19.958], [10.2, 1.938, 16.637], [9.369, 4.06, 15.802], [8.143, 8.339, 16.002], [8.184, 9.099, 14.495], [1.192, 7.989, 15.139]]}, "structure_after_r2SCAN": {"cell_angstrom": [10.5, 10.5, 29.0], "elements": "O O Si O O O O Si O O O Si O O O Si O Si Si O O O O O O O Si O Si Si O O O Si O O Si O Si O Si O O O O Si O O Si O Si O O O O Si O O Si O O Si Si O O Si Si O Si Si O O O O Hf O O O O O O O O O Hf Hf O Hf Hf O O Hf O Hf O O O Hf O Hf Hf O O O O O O Hf Hf O O O Hf Hf O O Hf O Hf O O Hf O O O Hf O O O O Hf Hf O Hf O O O Hf O O O O Hf Hf O Sr Sr Sr Sr O Sr O O O O O O Sr O Ti O Ti", "tags": "100010011000011001001011001001101010111110011001111100111000010011110011221211122212221211122112112121212221221112121211222212211112221121112121111111111111111111", "positions_angstrom": [[2.836, 2.364, 10.267], [10.329, 9.98, 5.431], [3.38, 1.358, 6.134], [6.757, 5.049, 8.328], [0.536, 9.404, 10.082], [6.169, 8.656, 5.63], [4.841, 9.188, 7.813], [2.026, 9.418, 10.739], [5.34, 7.072, 12.02], [3.032, 5.545, 5.206], [8.821, 7.913, 5.507], [7.364, 7.682, 6.174], [7.902, 3.769, 6.359], [9.491, 7.068, 9.642], [3.286, 5.473, 12.015], [0.332, 0.782, 6.249], [10.494, 8.426, 7.539], [3.916, 2.204, 9.179], [10.331, 9.633, 8.628], [9.469, 2.91, 8.355], [9.145, 4.642, 10.356], [4.723, 3.605, 8.955], [4.98, 6.47, 9.483], [5.032, 0.97, 9.549], [10.488, 4.592, 6.651], [1.016, 7.548, 5.24], [10.142, 3.569, 9.668], [3.54, 8.05, 5.868], [9.413, 3.357, 6.794], [5.61, 7.579, 10.529], [2.194, 5.149, 17.51], [0.295, 0.471, 7.852], [8.354, 0.666, 11.29], [10.304, 8.426, 5.909], [5.082, 9.077, 10.413], [1.853, 0.997, 5.813], [1.31, 0.277, 13.351], [7.202, 7.773, 10.352], [2.006, 6.54, 12.091], [2.11, -0.005, 11.93], [9.017, 5.1, 16.635], [9.912, 2.078, 5.927], [6.963, 6.157, 5.87], [5.736, 4.639, 11.072], [0.91, 4.437, 9.094], [3.625, 4.202, 5.972], [1.872, 6.428, 7.371], [2.377, 7.947, 11.352], [8.255, 7.999, 9.156], [2.898, 9.831, 9.444], [5.54, 4.915, 9.436], [8.448, 2.881, 12.59], [3.558, 1.579, 7.741], [3.666, 2.724, 5.282], [5.393, 5.112, 13.742], [4.488, 9.955, 9.208], [4.538, 2.344, 13.127], [4.324, 0.111, 5.667], [2.386, 6.914, 5.887], [5.187, 4.408, 6.339], [7.48, 7.823, 7.773], [9.681, 6.06, 10.95], [4.714, 9.126, 6.212], [2.556, 3.998, 7.195], [0.896, 9.322, 13.915], [9.344, 1.761, 11.903], [4.935, 5.516, 12.306], [10.084, 5.602, 17.723], [6.7, 4.818, 6.716], [1.29, 4.928, 7.607], [10.434, 2.458, 10.809], [8.772, 9.538, 9.073], [6.477, 5.61, 23.544], [1.226, 8.364, 21.783], [4.366, 1.861, 15.0], [1.218, 5.636, 21.592], [3.182, 3.227, 15.858], [4.472, 1.931, 18.234], [7.769, 4.573, 17.624], [4.73, 8.366, 21.772], [4.729, 0.391, 21.587], [6.477, 0.36, 23.539], [8.358, 6.32, 15.73], [2.974, 5.611, 23.538], [9.979, 9.484, 22.081], [8.225, 1.647, 23.176], [3.016, 4.553, 19.85], [8.225, 6.896, 23.174], [1.072, 0.602, 19.447], [2.967, 10.243, 19.863], [10.332, 7.988, 16.127], [4.726, 1.649, 23.17], [4.725, 3.114, 21.781], [4.851, 0.456, 19.504], [4.731, 7.19, 18.057], [9.976, 8.049, 23.608], [1.137, 7.412, 19.108], [8.309, 0.652, 19.372], [6.474, 8.051, 23.596], [4.869, 5.644, 19.417], [4.726, 6.901, 23.165], [5.177, 9.798, 17.908], [6.474, 2.801, 23.605], [6.551, 1.665, 19.612], [1.222, 3.112, 21.781], [9.974, 5.607, 23.544], [8.232, 8.361, 21.783], [10.217, 8.434, 18.244], [9.972, 4.231, 22.074], [9.973, 2.799, 23.601], [6.486, 4.325, 19.874], [9.944, 4.606, 20.004], [8.2, 5.494, 19.487], [2.973, 4.232, 22.074], [9.899, 9.602, 19.899], [2.98, 8.05, 23.595], [4.529, 8.882, 16.354], [9.98, 0.358, 23.553], [3.063, 3.37, 17.862], [6.473, 6.793, 19.869], [2.974, 2.8, 23.601], [2.979, 9.483, 22.07], [8.232, 0.385, 21.596], [4.728, 5.636, 21.588], [8.234, 9.352, 17.44], [1.225, 1.647, 23.173], [2.981, 0.359, 23.538], [1.571, 2.193, 18.314], [4.445, 10.368, 15.161], [6.58, 9.627, 19.931], [6.466, 2.86, 17.876], [6.476, 4.232, 22.075], [8.223, 3.107, 21.781], [1.223, 6.898, 23.172], [6.289, 8.008, 16.162], [5.965, 2.53, 15.927], [8.224, 5.635, 21.592], [1.128, 5.494, 19.194], [4.943, 4.442, 17.801], [8.502, 7.32, 18.705], [1.222, 0.389, 21.592], [0.617, 10.178, 17.709], [6.483, 9.484, 22.07], [6.599, 8.215, 18.495], [2.82, 7.885, 15.809], [6.303, 1.959, 11.672], [7.948, 4.843, 13.813], [4.098, 5.585, 15.883], [9.022, 9.066, 12.278], [8.95, 6.566, 12.249], [2.336, 3.005, 12.398], [2.082, 1.311, 14.251], [10.374, 0.953, 12.911], [1.588, 6.639, 13.642], [8.139, 1.721, 17.651], [0.79, 5.868, 11.264], [9.901, 1.671, 19.726], [10.276, 1.859, 16.541], [9.453, 3.967, 15.597], [8.18, 8.25, 15.866], [8.223, 9.106, 14.399], [1.231, 7.892, 15.021]]}, "run_times": ["melt and quench of 2 cells with the learned potential PET-MAD, 64 runs (162 atoms): 2,042 to 5,028 s each on 4 vCPUs (AMD EPYC, Intel Xeon).", "r²SCAN relaxation, 128 runs (162 atoms): 118 to 1,230 s each on 16 vCPUs (AMD EPYC, Intel Xeon).", "HSE06 single point, 4 runs (162 atoms): 370 to 527 s each on 16 vCPUs (AMD EPYC)."]}